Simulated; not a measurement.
{"formula": "Na5Li3Cl8", "space_group": "R-3m", "property": "Bader charges", "method": {"name": "r²SCAN, with Bader's analysis of the density", "program": "our DFT code", "known_error": "In our tests on over 100 crystals, our DFT code's and VASP's mean charges of an element differed by 0.01 e in the median, and by about 0.3 e at most, in perchlorates, where our DFT code's match a calculation with all the electrons."}, "notes": ["A Bader charge is not an oxidation state: in a salt it's usually smaller, and in an alloy it also counts how the atoms share the space.", "Our own script averages the atoms' charges, and gives any maximum of the density on a bond between two like atoms of a non-metal or metalloid to those atoms.", "The remaining notes are on the crystal's structure and ground state.", "The gap of a halide in r²SCAN is typically 25 to 35% too narrow, by our tests."], "values": {"mean_charges_e": {"Na": 0.88, "Li": 0.92, "Cl": -0.89}, "mean_basin_volumes_Å3": {"Na": 8.8, "Li": 3.9, "Cl": 33.2}}, "structure": {"cell": {"a": 7.674, "c": 18.889}, "sites": [["Na", "3a", 0, 0, 0], ["Na", "3b", 0, 0, 0.5], ["Na", "9d", 0.5, 0, 0.5], ["Li", "9e", 0.5, 0, 0], ["Cl", "6c", 0, 0, 0.2562], ["Cl", "18h", 0.1621, 0.8379, 0.5879]], "relaxed_in": "r²SCAN", "starting_structure": "a calculated one from the Alexandria database"}, "ground_state": {"method": "r²SCAN", "program": "our DFT code", "energy_above_hull_meV_per_atom": 17, "magnetic_order": "none"}, "run_times": {"this_property": ["Our DFT code, r²SCAN single point with Bader charges (16 atoms, 5×5×5 k-mesh): 13 s on 4 vCPUs (Intel Xeon)."]}}